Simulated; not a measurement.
{"material": "amorphous SiO₂/largely crystalline HfO₂ with an oxide layer of 75% Ge and 25% Gd", "family": "dipole layers between amorphous silica and largely crystalline hafnia", "design": {"dopant": "Gd", "codopant": "Ge", "share": 75}, "added_cations_1e14_per_cm2": {"Gd": 1.81, "Ge": 5.44}, "method": "Learned potentials made this structure. NEP89 quenched the two films, and PET-MAD relaxed them, and then, with every mass set to 25 u, melted the middle of the stack at 5000 K, held it at 3200 K for 4.5 ps, cooled it to 1400 K in 9 ps and then to 100 K, and relaxed it. r²SCAN in VASP at 420 eV (PAW, Γ point, dipole correction) then relaxed it for up to 12 steps, towards 0.12 eV/Å. Atoms tagged 0 stayed where the potentials put them, and those tagged 2 moved as one body. A threshold shift is the vacuum step of a blank, which is the same stack with a layer of HfO₂, less this stack's. The learned potential is poor for open 4f shells, so it melted Y in place of Gd, and only the DFT relaxation tells the two apart. There Gd is trivalent, with its 4f electrons held in the core, so their levels are left out of the gap. Our DFT code has no PAW file of Eu, Gd or Yb with 4f in the core, so VASP calculated these cells. The undoped ones are our DFT code's.", "check_against_measurements": "This method missed its check: for six elements, differences between mean shifts were 0.32 V off, where 0.25 was allowed and predicting no change gives 0.44. That supports a large change's direction, and not its size. The other quantities are unchecked. Measured with Gd alone, in other stacks: about −0.35 V from a cap of unknown dose, though +0.11 V without the gate's silicon overlayer (Caraveo-Frescas et al., Applied Physics Letters, 2012). No measured shift was compared for Ge.", "limits": "There is no silicon channel, gate metal or fixed charge, and the layer was put at the interface by hand. The potentials have no explicit long-range electrostatics. PET-MAD's energies favour large dipoles more than r²SCAN's do, so it probably exaggerates differences between layers. The slab's free faces can set its gap. The melt's height is fixed by an assumed volume for each oxide, which the added thickness mostly repeats.", "note": "This is one small glass. Its step scatters from glass to glass by 0.6 to 1.2 V, depending on the layer, so only the mean of many is a prediction. A state's shares are of its weight inside VASP's PAW spheres, and another division would give other shares.", "zero_of_the_shifts": "The blank only adds HfO₂ to HfO₂, which should shift nothing, yet its vacuum step lies 0.26 ± 0.05 V from that of the stack with no layer, for an unknown cause. So the zero of these shifts is unsure by about that much, and those from the blank were mostly more negative than the measured ones. This layer's mean shift is negative from the blank and positive from the stack with no layer, so the calculation doesn't show which way it moves a threshold.", "threshold_shift_of_all_cells_V": {"mean": -0.176, "standard_error": 0.08, "cells": 125, "mean_from_the_stack_with_no_layer": 0.092}, "r2SCAN": {"vacuum_step_hafnia_less_silica_eV": -2.528, "slab_gap_eV": 3.649, "highest_filled_state_shares": {"O": 0.97, "Si": 0.01, "Hf": 0.0, "Ge": 0.0, "Gd": 0.02}, "lowest_empty_state_shares": {"O": 0.37, "Si": 0.0, "Hf": 0.33, "Ge": 0.29, "Gd": 0.0}, "threshold_shift_V": 1.233, "largest_force_left_eV_per_angstrom": 0.24, "dopants": {"Gd": {"effective_coordination_number": 4.73, "oxygen_bond_angstrom": 2.243, "share_of_its_oxygens_on_Si": 0.3, "share_of_its_oxygens_on_Hf": 0.3}, "Ge": {"effective_coordination_number": 4.0, "oxygen_bond_angstrom": 1.77, "share_of_its_oxygens_on_Si": 0.17, "share_of_its_oxygens_on_Hf": 0.67}}, "Si_O_Si_bridges": 44, "oxygens_on_one_Si": 8, "O_O_bonds": 0}, "structure_from_the_learned_potentials": {"cell_angstrom": [10.5, 10.5, 29.0], "elements": "O O Si O O O O Si O O O Si O O O Si O Si Si O O O O O O O Si O Si Si O O O Si O O Si O Si O Si O O O O Si O O Si O Si O O O O Si O O Si O O Si Si O O Si Si O Si Si O O O O Hf O O O O O O O O O Hf Hf O Hf Hf O O Hf O Hf O O O Hf O Hf Hf O O O O O O Hf Hf O O O Hf Hf O O Hf O Hf O O Hf O O O Hf O O O O Hf Hf O Hf O O O Hf O O O O Hf Hf Ge O O O O Ge O O O O Ge O O O Ge O O O Gd Gd O Ge Ge", "tags": "10001001100001100100101100100110101011111001100111110011100001001111001122121112221222121112211211212121222122111212121122221221111222112111212111111111111111111111111", "positions_angstrom": [[6.408, 9.15, 9.796], [10.329, 9.98, 5.359], [3.38, 1.358, 6.062], [6.757, 5.049, 8.256], [0.828, 9.465, 9.814], [6.169, 8.656, 5.559], [4.841, 9.188, 7.741], [3.582, 8.534, 11.625], [0.871, 10.18, 14.755], [3.032, 5.545, 5.134], [8.821, 7.913, 5.435], [7.364, 7.682, 6.102], [7.902, 3.769, 6.287], [7.095, 8.669, 16.558], [3.269, 2.278, 10.423], [0.332, 0.782, 6.178], [10.494, 8.426, 7.467], [4.175, 2.098, 9.083], [10.331, 9.633, 8.557], [9.469, 2.91, 8.283], [9.06, 4.838, 10.191], [4.723, 3.605, 8.883], [4.402, 6.071, 9.502], [5.22, 0.885, 9.363], [10.488, 4.592, 6.579], [1.016, 7.548, 5.168], [10.078, 3.746, 9.569], [3.54, 8.05, 5.796], [9.413, 3.357, 6.723], [4.505, 5.807, 11.155], [10.258, 4.033, 13.116], [0.295, 0.471, 7.781], [0.031, 2.769, 10.757], [10.304, 8.426, 5.837], [4.536, 7.22, 11.906], [1.853, 0.997, 5.742], [0.687, 8.418, 11.046], [7.91, 7.188, 10.221], [3.358, 3.076, 11.849], [4.69, 9.837, 18.246], [0.367, 2.752, 12.351], [9.912, 2.078, 5.855], [6.963, 6.157, 5.799], [5.929, 4.95, 10.917], [0.878, 4.578, 9.044], [3.625, 4.202, 5.9], [1.872, 6.428, 7.3], [10.439, 7.111, 10.462], [7.679, 8.408, 9.196], [3.865, 9.235, 10.19], [5.553, 4.904, 9.309], [1.965, 2.718, 12.602], [3.558, 1.579, 7.669], [3.666, 2.724, 5.211], [4.614, 2.565, 12.753], [5.042, 9.77, 9.245], [2.107, 7.87, 11.526], [4.324, 0.111, 5.595], [2.386, 6.914, 5.816], [5.187, 4.408, 6.268], [7.48, 7.823, 7.702], [9.096, 6.313, 10.864], [4.714, 9.126, 6.14], [2.556, 3.998, 7.124], [3.605, 9.595, 12.789], [9.492, 5.327, 13.723], [4.863, 2.627, 14.377], [3.43, 4.71, 11.688], [6.7, 4.818, 6.645], [1.29, 4.928, 7.535], [9.068, 6.266, 12.473], [8.83, 9.554, 9.135], [6.349, 5.652, 23.802], [1.098, 8.406, 22.041], [1.009, 6.709, 16.375], [1.09, 5.679, 21.85], [3.288, 6.934, 19.642], [9.726, 1.796, 19.464], [3.974, 1.547, 15.118], [4.602, 8.408, 22.029], [4.601, 0.433, 21.844], [6.349, 0.402, 23.797], [8.094, 4.145, 18.632], [2.846, 5.654, 23.796], [9.851, 9.526, 22.339], [8.097, 1.689, 23.434], [1.166, 7.558, 18.489], [8.097, 6.938, 23.431], [1.05, 5.918, 19.731], [6.397, 4.337, 16.678], [10.008, 4.502, 20.164], [4.598, 1.691, 23.428], [4.597, 3.157, 22.039], [4.58, 0.647, 19.783], [6.546, 2.383, 14.801], [9.848, 8.091, 23.866], [2.414, 8.42, 16.297], [7.923, 0.834, 19.665], [6.346, 8.094, 23.853], [6.186, 3.336, 18.543], [4.598, 6.943, 23.423], [4.64, 4.909, 18.39], [6.346, 2.844, 23.863], [10.067, 9.793, 20.177], [1.094, 3.154, 22.038], [9.846, 5.649, 23.802], [8.104, 8.403, 22.041], [1.031, 0.728, 19.702], [9.844, 4.273, 22.331], [9.845, 2.842, 23.859], [4.865, 7.524, 17.351], [6.228, 4.602, 20.252], [8.154, 5.754, 19.805], [2.845, 4.274, 22.331], [1.364, 10.222, 17.917], [2.852, 8.093, 23.852], [6.432, 8.524, 18.542], [9.852, 0.401, 23.81], [9.897, 3.398, 18.059], [9.853, 6.998, 20.175], [2.846, 2.843, 23.858], [2.851, 9.526, 22.327], [8.104, 0.428, 21.853], [4.6, 5.678, 21.846], [8.106, 7.176, 18.402], [1.097, 1.69, 23.43], [2.853, 0.402, 23.795], [4.311, 2.324, 18.351], [2.797, 9.751, 20.07], [6.304, 9.828, 20.206], [4.586, 5.437, 16.263], [6.348, 4.275, 22.333], [8.095, 3.15, 22.039], [1.095, 6.94, 23.43], [2.657, 4.457, 20.104], [7.188, 1.67, 17.85], [8.096, 5.678, 21.849], [9.698, 8.398, 18.719], [5.289, 9.728, 15.156], [1.363, 2.598, 18.289], [1.094, 0.431, 21.849], [9.054, 3.311, 16.258], [6.355, 9.526, 22.328], [3.04, 8.546, 18.255], [4.752, 5.92, 19.904], [10.184, 1.424, 12.921], [6.14, 7.026, 19.902], [10.143, 8.437, 16.67], [2.645, 5.682, 16.413], [7.551, 3.74, 15.487], [8.523, 10.107, 14.24], [0.336, 5.25, 17.842], [5.394, 6.696, 14.92], [8.125, 9.741, 18.483], [5.65, 8.168, 15.73], [4.472, 4.105, 14.855], [10.435, 6.077, 14.82], [8.02, 4.903, 14.31], [2.868, 3.063, 19.048], [10.397, 9.126, 12.274], [6.228, 1.906, 20.121], [9.597, 0.765, 16.687], [7.495, 0.332, 15.953], [3.208, 10.136, 14.726], [2.792, 1.744, 20.245], [0.289, 10.076, 16.438], [10.026, 10.302, 13.491]]}, "structure_after_r2SCAN": {"cell_angstrom": [10.5, 10.5, 29.0], "elements": "O O Si O O O O Si O O O Si O O O Si O Si Si O O O O O O O Si O Si Si O O O Si O O Si O Si O Si O O O O Si O O Si O Si O O O O Si O O Si O O Si Si O O Si Si O Si Si O O O O Hf O O O O O O O O O Hf Hf O Hf Hf O O Hf O Hf O O O Hf O Hf Hf O O O O O O Hf Hf O O O Hf Hf O O Hf O Hf O O Hf O O O Hf O O O O Hf Hf O Hf O O O Hf O O O O Hf Hf Ge O O O O Ge O O O O Ge O O O Ge O O O Gd Gd O Ge Ge", "tags": "10001001100001100100101100100110101011111001100111110011100001001111001122121112221222121112211211212121222122111212121122221221111222112111212111111111111111111111111", "positions_angstrom": [[6.408, 9.194, 9.79], [10.329, 9.98, 5.359], [3.38, 1.358, 6.062], [6.757, 5.049, 8.256], [0.786, 9.426, 9.846], [6.169, 8.656, 5.559], [4.841, 9.188, 7.741], [3.536, 8.461, 11.567], [0.643, 10.018, 14.83], [3.032, 5.545, 5.134], [8.821, 7.913, 5.435], [7.364, 7.682, 6.102], [7.902, 3.769, 6.287], [6.853, 8.345, 16.517], [3.138, 2.314, 10.355], [0.332, 0.782, 6.178], [10.494, 8.426, 7.467], [4.132, 2.112, 9.08], [10.331, 9.633, 8.557], [9.469, 2.91, 8.283], [8.998, 4.815, 10.149], [4.723, 3.605, 8.883], [4.422, 6.063, 9.515], [5.156, 0.893, 9.415], [10.488, 4.592, 6.579], [1.016, 7.548, 5.168], [10.052, 3.743, 9.556], [3.54, 8.05, 5.796], [9.413, 3.357, 6.723], [4.523, 5.78, 11.162], [9.948, 3.813, 13.118], [0.295, 0.471, 7.781], [-0.05, 2.727, 10.729], [10.304, 8.426, 5.837], [4.531, 7.195, 11.92], [1.853, 0.997, 5.742], [0.66, 8.323, 11.027], [7.843, 7.193, 10.223], [3.238, 3.06, 11.8], [4.377, 9.455, 18.198], [0.245, 2.662, 12.314], [9.912, 2.078, 5.855], [6.963, 6.157, 5.799], [5.949, 4.927, 10.93], [0.865, 4.568, 9.047], [3.625, 4.202, 5.9], [1.872, 6.428, 7.3], [10.357, 7.038, 10.491], [7.659, 8.419, 9.188], [3.86, 9.192, 10.168], [5.569, 4.891, 9.316], [1.833, 2.814, 12.571], [3.558, 1.579, 7.669], [3.666, 2.724, 5.211], [4.439, 2.377, 12.677], [5.027, 9.777, 9.242], [2.096, 7.736, 11.409], [4.324, 0.111, 5.595], [2.386, 6.914, 5.816], [5.187, 4.408, 6.268], [7.48, 7.823, 7.702], [8.991, 6.267, 10.855], [4.714, 9.126, 6.14], [2.556, 3.998, 7.124], [3.42, 9.509, 12.749], [9.226, 5.142, 13.689], [4.62, 2.369, 14.295], [3.456, 4.682, 11.706], [6.7, 4.818, 6.645], [1.29, 4.928, 7.535], [8.888, 6.139, 12.462], [8.827, 9.547, 9.131], [6.035, 5.256, 23.718], [0.785, 8.01, 21.957], [0.746, 6.37, 16.369], [0.776, 5.283, 21.766], [2.995, 6.557, 19.563], [9.408, 1.414, 19.452], [3.777, 1.263, 15.056], [4.289, 8.012, 21.945], [4.287, 0.037, 21.76], [6.035, 0.006, 23.713], [7.801, 3.743, 18.573], [2.532, 5.258, 23.712], [9.538, 9.13, 22.255], [7.783, 1.293, 23.35], [0.853, 7.162, 18.445], [7.784, 6.542, 23.347], [0.704, 5.496, 19.652], [6.101, 4.027, 16.631], [9.676, 4.115, 20.121], [4.285, 1.295, 23.344], [4.284, 2.761, 21.955], [4.27, 0.271, 19.716], [6.288, 2.145, 14.696], [9.535, 7.695, 23.782], [2.127, 8.025, 16.285], [7.604, 0.468, 19.609], [6.033, 7.698, 23.769], [5.888, 2.974, 18.471], [4.284, 6.547, 23.339], [4.344, 4.53, 18.334], [6.032, 2.448, 23.779], [9.799, 9.391, 20.117], [0.781, 2.758, 21.954], [9.532, 5.253, 23.718], [7.791, 8.007, 21.957], [0.716, 0.366, 19.664], [9.53, 3.877, 22.247], [9.531, 2.446, 23.775], [4.618, 7.163, 17.296], [5.938, 4.212, 20.181], [7.86, 5.365, 19.723], [2.531, 3.878, 22.247], [1.132, 9.872, 17.902], [2.538, 7.697, 23.768], [6.148, 8.147, 18.479], [9.538, 0.005, 23.726], [9.562, 2.95, 17.944], [9.537, 6.6, 20.106], [2.532, 2.447, 23.774], [2.538, 9.13, 22.244], [7.79, 0.032, 21.769], [4.286, 5.282, 21.762], [7.812, 6.797, 18.338], [0.783, 1.294, 23.346], [2.539, 0.006, 23.711], [4.016, 1.947, 18.289], [2.504, 9.367, 20.036], [5.982, 9.456, 20.14], [4.283, 5.126, 16.231], [6.035, 3.879, 22.249], [7.781, 2.754, 21.955], [0.782, 6.544, 23.346], [2.332, 4.067, 20.035], [6.891, 1.305, 17.805], [7.782, 5.282, 21.766], [9.393, 8.018, 18.67], [5.085, 9.395, 15.099], [1.032, 2.212, 18.236], [0.78, 0.035, 21.766], [8.717, 2.975, 16.154], [6.041, 9.13, 22.244], [2.736, 8.168, 18.226], [4.457, 5.553, 19.841], [10.236, 1.233, 12.83], [5.858, 6.648, 19.835], [9.861, 8.161, 16.651], [2.344, 5.307, 16.426], [7.256, 3.516, 15.385], [8.393, 10.005, 14.176], [-0.005, 4.832, 17.795], [5.081, 6.355, 14.861], [7.832, 9.353, 18.492], [5.425, 7.817, 15.664], [4.18, 3.812, 14.834], [10.179, 5.832, 14.812], [7.742, 4.759, 14.289], [2.554, 2.679, 18.966], [10.416, 8.951, 12.335], [5.913, 1.536, 20.049], [9.328, 0.524, 16.799], [7.185, 0.064, 15.85], [2.976, 9.856, 14.721], [2.486, 1.359, 20.176], [-0.007, 9.815, 16.47], [9.92, 10.169, 13.458]]}, "run_times": ["melt and quench of 2 cells with the learned potential PET-MAD, 64 runs (167 atoms): 2,115 to 6,260 s each on 4 vCPUs (AMD EPYC, Intel Xeon).", "r²SCAN relaxation in VASP, 127 runs (167 atoms): 898 to 16,058 s each on 16 vCPUs (AMD EPYC, Intel Xeon).", "HSE06 single point in VASP, 4 runs (167 atoms): 1,691 to 2,529 s each on 16 vCPUs (AMD EPYC).", "r²SCAN relaxation in VASP, with no result as it passed its time limit: 24,004 s on 16 vCPUs (AMD EPYC)."]}